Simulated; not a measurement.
{"formula": "Ca2ZrTiGe2O10", "space_group": "P-1", "property": "infrared spectrum", "method": {"name": "r²SCAN, from the harmonic vibrations at Γ and the Born charges", "program": "dft", "known_error": "In our tests of r²SCAN on 200 measured infrared and Raman lines of 41 crystals, half of the frequencies were within 1.6% and nine in ten within 7%, soft ones worst, but no intensity was compared with a measurement."}, "notes": ["By symmetry, the optical modes are 21Ag, seen in Raman spectra alone; and 24Au, seen in infrared spectra alone.", "Only a few kinds of bond are examined in naming a mode's motion, so it may also stretch others.", "The lines are at their harmonic, transverse frequencies. Stability away from Γ wasn't calculated. Intensities are areas, averaged over directions and for a mole of the formula as it's written. A relative one has the largest as 100, and is null where symmetry forbids the line. Only the main shares of the kinetic energy are given.", "The remaining notes are on the crystal's structure and ground state.", "In a wide-gap oxide of Ti, V, Nb, Ta, Mo or W, the gap in r²SCAN is typically 0 to 15% below the measured edge of absorption, by our tests."], "caution": "Some of these results are doubtful; see the notes after them.", "structure": {"cell": {"a": 5.479, "b": 5.728, "c": 7.316, "alpha": 104.93, "beta": 101.63, "gamma": 107.1}, "sites": [["Ca", "2i", 0.3356, 0.6772, 0.7063], ["Zr", "1a", 0, 0, 0], ["Ti", "1b", 0, 0, 0.5], ["Ge", "2i", 0.3248, 0.6865, 0.2538], ["O", "2i", 0.0921, 0.9405, 0.7389], ["O", "2i", 0.0769, 0.6773, 0.3764], ["O", "2i", 0.2855, 0.3766, 0.1091], ["O", "2i", 0.3187, 0.8858, 0.1101], ["O", "2i", 0.3821, 0.2315, 0.55]], "relaxed_in": "r²SCAN", "starting_structure": "a calculated one from the Materials Project"}, "values": {"infrared_active_lines": 24, "strongest_line_cm-1": 485, "its_intensity_km_per_mol": 2114, "total_intensity_km_per_mol": 17786, "highest_polar_longitudinal_frequency_cm-1": 861, "lines": [{"frequency_cm-1": 110, "symmetry": "Ag", "relative_intensity": null, "raman_active": true, "kinetic_energy": "O 48%, Ca 34%, Ge 18%"}, {"frequency_cm-1": 111, "symmetry": "Au", "relative_intensity": 8, "raman_active": false, "kinetic_energy": "Ca 71%, O 15%"}, {"frequency_cm-1": 116, "symmetry": "Ag", "relative_intensity": null, "raman_active": true, "kinetic_energy": "Ca 66%, O 19%"}, {"frequency_cm-1": 128, "symmetry": "Au", "relative_intensity": 15, "raman_active": false, "kinetic_energy": "Zr 49%, O 17%, Ge 16%"}, {"frequency_cm-1": 136, "symmetry": "Au", "relative_intensity": 1, "raman_active": false, "kinetic_energy": "O 33%, Zr 30%, Ca 18%"}, {"frequency_cm-1": 145, "symmetry": "Ag", "relative_intensity": null, "raman_active": true, "kinetic_energy": "O 44%, Ge 41%"}, {"frequency_cm-1": 163, "symmetry": "Ag", "relative_intensity": null, "raman_active": true, "kinetic_energy": "O 48%, Ge 35%, Ca 16%"}, {"frequency_cm-1": 167, "symmetry": "Au", "relative_intensity": 47, "raman_active": false, "kinetic_energy": "O 31%, Zr 24%, Ge 18%"}, {"frequency_cm-1": 193, "symmetry": "Au", "relative_intensity": 34, "raman_active": false, "kinetic_energy": "O 62%, Ca 27%"}, {"frequency_cm-1": 194, "symmetry": "Au", "relative_intensity": 10, "raman_active": false, "kinetic_energy": "O 59%, Ca 17%"}, {"frequency_cm-1": 201, "symmetry": "Ag", "relative_intensity": null, "raman_active": true, "kinetic_energy": "O 47%, Ge 35%, Ca 17%"}, {"frequency_cm-1": 229, "symmetry": "Ag", "relative_intensity": null, "raman_active": true, "kinetic_energy": "Ca 64%, Ge 20%, O 17%"}, {"frequency_cm-1": 231, "symmetry": "Au", "relative_intensity": 16, "raman_active": false, "kinetic_energy": "O 50%, Ca 25%"}, {"frequency_cm-1": 247, "symmetry": "Au", "relative_intensity": 21, "raman_active": false, "kinetic_energy": "O 54%"}, {"frequency_cm-1": 256, "symmetry": "Ag", "relative_intensity": null, "raman_active": true, "kinetic_energy": "Ca 58%, O 32%"}, {"frequency_cm-1": 259, "symmetry": "Au", "relative_intensity": 54, "raman_active": false, "kinetic_energy": "O 51%, Zr 29%"}, {"frequency_cm-1": 266, "symmetry": "Ag", "relative_intensity": null, "raman_active": true, "kinetic_energy": "O 79%, Ge 19%"}, {"frequency_cm-1": 271, "symmetry": "Au", "relative_intensity": 16, "raman_active": false, "kinetic_energy": "O 67%"}, {"frequency_cm-1": 274, "symmetry": "Au", "relative_intensity": 79, "raman_active": false, "kinetic_energy": "O 46%, Ti 28%, Ca 15%"}, {"frequency_cm-1": 298, "symmetry": "Au", "relative_intensity": 27, "raman_active": false, "kinetic_energy": "O 48%, Ti 32%"}, {"frequency_cm-1": 299, "symmetry": "Ag", "relative_intensity": null, "raman_active": true, "kinetic_energy": "O 78%, Ge 15%"}, {"frequency_cm-1": 315, "symmetry": "Au", "relative_intensity": 17, "raman_active": false, "kinetic_energy": "O 43%, Ca 27%, Ti 23%"}, {"frequency_cm-1": 321, "symmetry": "Ag", "relative_intensity": null, "raman_active": true, "kinetic_energy": "O 90%"}, {"frequency_cm-1": 348, "symmetry": "Au", "relative_intensity": 31, "raman_active": false, "kinetic_energy": "O 59%, Ti 21%"}, {"frequency_cm-1": 348, "symmetry": "Ag", "relative_intensity": null, "raman_active": true, "kinetic_energy": "O 93%"}, {"frequency_cm-1": 373, "symmetry": "Au", "relative_intensity": 74, "raman_active": false, "kinetic_energy": "O 65%"}, {"frequency_cm-1": 393, "symmetry": "Ag", "relative_intensity": null, "raman_active": true, "kinetic_energy": "O 90%"}, {"frequency_cm-1": 413, "symmetry": "Au", "relative_intensity": 5, "raman_active": false, "kinetic_energy": "O 85%"}, {"frequency_cm-1": 415, "symmetry": "Au", "relative_intensity": 7, "raman_active": false, "kinetic_energy": "O 60%, Ge 20%"}, {"frequency_cm-1": 427, "symmetry": "Ag", "relative_intensity": null, "raman_active": true, "kinetic_energy": "O 89%"}, {"frequency_cm-1": 441, "symmetry": "Ag", "relative_intensity": null, "raman_active": true, "kinetic_energy": "O 84%"}, {"frequency_cm-1": 442, "symmetry": "Au", "relative_intensity": 35, "raman_active": false, "kinetic_energy": "O 69%, Ge 18%"}, {"frequency_cm-1": 471, "symmetry": "Ag", "relative_intensity": null, "raman_active": true, "kinetic_energy": "O 88%"}, {"frequency_cm-1": 485, "symmetry": "Au", "relative_intensity": 100, "raman_active": false, "kinetic_energy": "O 96%"}, {"frequency_cm-1": 497, "symmetry": "Ag", "relative_intensity": null, "raman_active": true, "kinetic_energy": "O 94%"}, {"frequency_cm-1": 540, "symmetry": "Au", "relative_intensity": 44, "raman_active": false, "kinetic_energy": "O 45%, Ti 42%"}, {"frequency_cm-1": 665, "symmetry": "Au", "relative_intensity": 67, "raman_active": false, "kinetic_energy": "O 85%", "motion": "stretches Ge–O"}, {"frequency_cm-1": 687, "symmetry": "Ag", "relative_intensity": null, "raman_active": true, "kinetic_energy": "O 93%"}, {"frequency_cm-1": 694, "symmetry": "Ag", "relative_intensity": null, "raman_active": true, "kinetic_energy": "O 88%", "motion": "stretches Ge–O"}, {"frequency_cm-1": 726, "symmetry": "Au", "relative_intensity": 83, "raman_active": false, "kinetic_energy": "O 85%", "motion": "stretches Ge–O"}, {"frequency_cm-1": 736, "symmetry": "Au", "relative_intensity": 38, "raman_active": false, "kinetic_energy": "O 85%, Ge 15%", "motion": "stretches Ge–O"}, {"frequency_cm-1": 758, "symmetry": "Ag", "relative_intensity": null, "raman_active": true, "kinetic_energy": "O 86%", "motion": "stretches Ge–O"}, {"frequency_cm-1": 814, "symmetry": "Au", "relative_intensity": 9, "raman_active": false, "kinetic_energy": "O 97%", "motion": "stretches Ge–O"}, {"frequency_cm-1": 820, "symmetry": "Ag", "relative_intensity": null, "raman_active": true, "kinetic_energy": "O 98%", "motion": "stretches Ge–O"}, {"frequency_cm-1": 873, "symmetry": "Ag", "relative_intensity": null, "raman_active": true, "kinetic_energy": "O 94%", "motion": "stretches Ge–O"}]}, "ground_state": {"method": "r²SCAN", "program": "dft", "energy_above_hull_meV_per_atom": 5, "magnetic_order": "none"}, "notes_on_the_results": {"notes": ["The second strongest line, at 726 cm⁻¹, is 83% as strong as the strongest, so a small error could make them change places.", "The Born charges, as means over directions and each element's atoms, are 2.47 for Ca, 5.92 for Zr, 5.64 for Ti, 3.52 for Ge and −2.35 for O. A line's dipole needn't follow from the mean Born charges, since their principal values run from 4.74 to 7.59 for Zr, from 4.51 to 6.98 for Ti and from −5.54 to −1.23 for O."]}, "run_times": {"this_property": ["r²SCAN DFPT Γ-point phonons, permittivity and Born charges with their ground state (16 atoms, 60 k-points, further k-points of its own for the field's response): 52 s on 16 vCPUs (AMD EPYC)."]}}